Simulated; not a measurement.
{"formula": "YSi", "space_group": "Pnma", "property": "surface energy and work function", "of": {"face": "(2 1 0)", "termination": "Si, with Y at 0.18 Å beneath it as cut"}, "method": {"name": "r²SCAN on a slab", "program": "dft", "known_error": "In our r²SCAN tests, work functions were 0.2 eV too low on average and up to 0.7 (37 faces of 16 crystals), and five elements' mean surface energies within 21% of measurement; compounds' are untested."}, "notes": ["The surface stress is rough: in our test on one face of a metal, it went from 0.8 to 1.9 N/m with the mesh and the thickness.", "The cut breaks 19.1 Y–Si (2.95 to 3.16 Å), 9.5 Y–Y (3.62 to 3.67 Å) and 3.2 Si–Si (2.48 Å) bonds per nm², for the two new faces together.", "The slab is bare and stoichiometric. A learned potential (PET-OMat) chose its cut and starting positions, from which r²SCAN relaxed it. A reconstruction may have been missed, and no other thickness was tried."], "structure": {"cell": {"a": 7.922, "b": 3.841, "c": 5.707}, "sites": [["Y", "4c", 0.1793, 0.25, 0.115], ["Si", "4c", 0.0375, 0.25, 0.6277]], "relaxed_in": "r²SCAN", "starting_structure": "a calculated one from the Alexandria database", "slab": {"atoms": 32, "thickness_A": 11.0, "surface_cell": {"a": 5.71, "b": 11.04, "gamma": 90.0}}}, "values": {"surface_energy_J_per_m2": 1.17, "work_function_eV": 3.65, "tensile_surface_stress_averaged_over_directions_N_per_m": 1.3, "outer_atoms_move_out_from_slab_middle_A": {"Si": 0.01}}, "ground_state": {"method": "r²SCAN", "program": "dft", "energy_above_hull_meV_per_atom": 0, "magnetic_order": "none"}, "run_times": {"this_property": ["The learned potential PET-OMat, first guess at the structure, which DFT may not use (8 atoms): 11 s on 4 vCPUs (AMD EPYC).", "The learned potential PET-OMat, screening and relaxations of candidate slabs, 3 runs (at most 112 atoms): from 21 s (1 face) to 87 s (13 faces) on 16 vCPUs, summing to 2.4 min.", "r²SCAN relaxation in a fixed cell, 3 runs (cell with vacuum, 5 steps): from 19 s (16 atoms, 70 k-points) to 32 s (32 atoms, 28 k-points) on 16 vCPUs (AMD EPYC), summing to 79 s.", "r²SCAN single point, 6 runs: from 5 s (8 atoms, 1,260 k-points) to 27 s (32 atoms, 50 k-points, cell with vacuum) on 16 vCPUs (AMD EPYC), summing to 99 s.", "Together these used 87 vCPU-minutes.", "These runs were for 3 cuts of its faces together."]}}